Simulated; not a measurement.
{"series": "Wet etching of Si(OH)₃–CF₃, with 3 further water molecules", "what_changes": "the etchant", "about": "These values are gathered from the members' own records, and the series may have further members that aren't given here. A pair of members is compared in the methods that have both. The methods disagree on it if two put it in opposite orders, each by more than any stated margin, and it's otherwise too close to tell if one is within that margin. Signs are counted likewise. A percentage is null where the mean size is within the margin. Agreement between methods doesn't show that they're right.", "quantities": [{"quantity": "the free-energy barrier at 25 °C, in kJ/mol, as the largest rise from the separate reactants, their complex or an intermediate", "methods_and_checks": ["Each cluster is a free molecule, whose name gives the bond that breaks after a dash, or as atoms 1 and 2 of its SMILES, and one step's rate isn't a film's etch rate. The functionals' values are def2-TZVPD single points by PySCF 2.15.1, in SMD water unless another continuum is named, on B3LYP-D4's structures, which a learned potential proposed, and with B3LYP-D4's vibrations. Any CCSD(T) is Psi4 1.11's DLPNO, with MP2's correction to the basis limit and ωB97M-V's solvation. The separate reactants are the cluster alone, and the etchant with its waters, each at 1 mol/L but for water, which is pure. Every method's barrier is along the path whose top is the lowest found by ωB97M-V, though it may start from a minimum beside that path, and every method's highest free energy is on that same path, which needn't be the lowest by the other methods. These calculations missed their check against measurements. ωB97M-V's barriers are 13 kJ/mol (17%) off on average for molecules in water, and order 49 of 53 clearly different pairs rightly, but its differences are about as far off as the measured ones are large. Against films' etch rates it's 27 kJ/mol (30%) off for Si, Ge and their compounds, and 44 (54%) too low for metals' oxides. It orders only 24 of 35 clear pairs of films rightly, and wrongly makes nitride faster than silica in dilute HF, and Ge slower than Si in H₂O₂.", {"for": ["OH⁻", "H₃O⁺ (hydrolysis)"], "about": "Water's own path also runs in such a bath, so a barrier above water's doesn't mean that this etchant slows the step."}, {"for": ["H₃O⁺ (hydrolysis)"], "about": "H₃O⁺ has to stay beside the bond, and one of its own few waters attacks, so its barrier is probably higher than in a bath. "}], "members": [{"member": "water", "note": "Associative.", "ωB97M-V": 91.7, "PBE0-D3(BJ)": 97.9, "r²SCAN-D4": 88.8, "LC-ωPBE-D3(BJ)": 105.1, "ωB97M-V in C-PCM": 100.6}, {"member": "OH⁻", "note": "Associative.", "ωB97M-V": 50.0, "PBE0-D3(BJ)": 54.0, "r²SCAN-D4": 48.0, "LC-ωPBE-D3(BJ)": 51.3, "ωB97M-V in C-PCM": 48.4}, {"member": "H₃O⁺ (hydrolysis)", "note": "Associative.", "PBE0-D3(BJ)": 153.5, "r²SCAN-D4": 144.6, "LC-ωPBE-D3(BJ)": 160.3, "ωB97M-V in C-PCM": 168.8}, {"member": "HF", "note": "Associative.", "ωB97M-V": 78.8, "PBE0-D3(BJ)": 84.6, "r²SCAN-D4": 78.8, "LC-ωPBE-D3(BJ)": 91.8, "ωB97M-V in C-PCM": 85.9}, {"member": "F⁻", "note": "Associative.", "ωB97M-V": 67.6, "PBE0-D3(BJ)": 70.1, "r²SCAN-D4": 67.8, "LC-ωPBE-D3(BJ)": 79.5, "ωB97M-V in C-PCM": 61.4}, {"member": "HF₂⁻", "note": "Associative.", "ωB97M-V": 66.9, "PBE0-D3(BJ)": 68.5, "r²SCAN-D4": 67.1, "LC-ωPBE-D3(BJ)": 80.6, "ωB97M-V in C-PCM": 60.8}]}, {"quantity": "the path's highest free energy above the separate reactants at 25 °C, in kJ/mol", "methods_and_checks": ["Each cluster is a free molecule, whose name gives the bond that breaks after a dash, or as atoms 1 and 2 of its SMILES, and one step's rate isn't a film's etch rate. The functionals' values are def2-TZVPD single points by PySCF 2.15.1, in SMD water unless another continuum is named, on B3LYP-D4's structures, which a learned potential proposed, and with B3LYP-D4's vibrations. Any CCSD(T) is Psi4 1.11's DLPNO, with MP2's correction to the basis limit and ωB97M-V's solvation. The separate reactants are the cluster alone, and the etchant with its waters, each at 1 mol/L but for water, which is pure. Every method's barrier is along the path whose top is the lowest found by ωB97M-V, though it may start from a minimum beside that path, and every method's highest free energy is on that same path, which needn't be the lowest by the other methods. These calculations missed their check against measurements. ωB97M-V's barriers are 13 kJ/mol (17%) off on average for molecules in water, and order 49 of 53 clearly different pairs rightly, but its differences are about as far off as the measured ones are large. Against films' etch rates it's 27 kJ/mol (30%) off for Si, Ge and their compounds, and 44 (54%) too low for metals' oxides. It orders only 24 of 35 clear pairs of films rightly, and wrongly makes nitride faster than silica in dilute HF, and Ge slower than Si in H₂O₂.", {"for": ["OH⁻", "H₃O⁺ (hydrolysis)"], "about": "Water's own path also runs in such a bath, so a barrier above water's doesn't mean that this etchant slows the step."}, {"for": ["H₃O⁺ (hydrolysis)"], "about": "H₃O⁺ has to stay beside the bond, and one of its own few waters attacks, so its barrier is probably higher than in a bath. "}], "members": [{"member": "water", "ωB97M-V": 91.7, "PBE0-D3(BJ)": 97.9, "r²SCAN-D4": 88.0, "LC-ωPBE-D3(BJ)": 105.1, "ωB97M-V in C-PCM": 100.6}, {"member": "OH⁻", "ωB97M-V": 16.2, "PBE0-D3(BJ)": 19.5, "r²SCAN-D4": 9.5, "LC-ωPBE-D3(BJ)": 24.4, "ωB97M-V in C-PCM": 7.7}, {"member": "H₃O⁺ (hydrolysis)", "PBE0-D3(BJ)": 153.5, "r²SCAN-D4": 144.6, "LC-ωPBE-D3(BJ)": 160.3, "ωB97M-V in C-PCM": 168.8}, {"member": "HF", "ωB97M-V": 77.3, "PBE0-D3(BJ)": 84.6, "r²SCAN-D4": 74.3, "LC-ωPBE-D3(BJ)": 91.8, "ωB97M-V in C-PCM": 85.9}, {"member": "F⁻", "ωB97M-V": 43.4, "PBE0-D3(BJ)": 56.3, "r²SCAN-D4": 45.4, "LC-ωPBE-D3(BJ)": 67.0, "ωB97M-V in C-PCM": 33.6}, {"member": "HF₂⁻", "ωB97M-V": 61.5, "PBE0-D3(BJ)": 68.5, "r²SCAN-D4": 55.6, "LC-ωPBE-D3(BJ)": 80.6, "ωB97M-V in C-PCM": 56.1}]}, {"quantity": "the free energy of the whole reaction with the neutral reagent, between separate molecules with no explicit water at 25 °C, in kJ/mol", "methods_and_checks": ["Each cluster is a free molecule, whose name gives the bond that breaks after a dash, or as atoms 1 and 2 of its SMILES, and one step's rate isn't a film's etch rate. The functionals' values are def2-TZVPD single points by PySCF 2.15.1, in SMD water unless another continuum is named, on B3LYP-D4's structures, which a learned potential proposed, and with B3LYP-D4's vibrations. Any CCSD(T) is Psi4 1.11's DLPNO, with MP2's correction to the basis limit and ωB97M-V's solvation. The separate reactants are the cluster alone, and the etchant with its waters, each at 1 mol/L but for water, which is pure.", "Against eight measured equilibria, ωB97M-V's net reactions are 28 kJ/mol (109%) too favourable for the four in which HF replaces a borate's OH, and 6 (47%) off on average for the rest.", {"for": ["HF"], "about": "Against the NBS tables (Wagman et al., J. Phys. Chem. Ref. Data 11, Suppl. 2, 1982), ωB97M-V in SMD hydrates a lone HF 14 kJ/mol (43%) too weakly, and a water 4 kJ/mol (16%) too strongly, which by itself makes the side with HF too high."}], "members": [{"member": "water", "ωB97M-V": -135.0, "PBE0-D3(BJ)": -134.2, "r²SCAN-D4": -136.5, "LC-ωPBE-D3(BJ)": -134.4, "CCSD(T)": -138.6, "ωB97M-V in C-PCM": -136.5}, {"member": "HF", "ωB97M-V": -169.1, "PBE0-D3(BJ)": -167.1, "r²SCAN-D4": -172.7, "LC-ωPBE-D3(BJ)": -167.4, "CCSD(T)": -173.7, "ωB97M-V in C-PCM": -168.3}], "agreement": {"margin": 4.0, "all methods": {"on_each_member's_sign": {"agree": 2, "disagree": 0}, "on_each_pair's_order": {"agree": 1, "disagree": 0}}, "PBE0-D3(BJ) against ωB97M-V": {"on_each_member's_sign": {"agree": 2, "disagree": 0}, "on_each_pair's_order": {"agree": 1, "disagree": 0}, "mean_difference": 1.4, "mean_absolute_difference_as_percent_of_the_mean_size": 0.9, "mean_absolute_difference_in_changes_between_members_as_percent_of_their_mean_size": 3.5}, "r²SCAN-D4 against ωB97M-V": {"on_each_member's_sign": {"agree": 2, "disagree": 0}, "on_each_pair's_order": {"agree": 1, "disagree": 0}, "mean_difference": -2.55, "mean_absolute_difference_as_percent_of_the_mean_size": 1.7, "mean_absolute_difference_in_changes_between_members_as_percent_of_their_mean_size": 6.2}, "LC-ωPBE-D3(BJ) against ωB97M-V": {"on_each_member's_sign": {"agree": 2, "disagree": 0}, "on_each_pair's_order": {"agree": 1, "disagree": 0}, "mean_difference": 1.15, "mean_absolute_difference_as_percent_of_the_mean_size": 0.8, "mean_absolute_difference_in_changes_between_members_as_percent_of_their_mean_size": 3.2}, "CCSD(T) against ωB97M-V": {"on_each_member's_sign": {"agree": 2, "disagree": 0}, "on_each_pair's_order": {"agree": 1, "disagree": 0}, "mean_difference": -4.1, "mean_absolute_difference_as_percent_of_the_mean_size": 2.7, "mean_absolute_difference_in_changes_between_members_as_percent_of_their_mean_size": 2.9}, "ωB97M-V in C-PCM against ωB97M-V": {"on_each_member's_sign": {"agree": 2, "disagree": 0}, "on_each_pair's_order": {"agree": 1, "disagree": 0}, "mean_difference": -0.35, "mean_absolute_difference_as_percent_of_the_mean_size": 0.8, "mean_absolute_difference_in_changes_between_members_as_percent_of_their_mean_size": 6.7}}}]}